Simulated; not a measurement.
{"title": "On NiCl₂(10-14), one Ni atom takes 2 CH₃CN", "sort": "ligand addition", "process": "A model of a step in thermal atomic layer etching. Materials and reagents are varied systematically, so this pair needn't be a known or workable etch.", "surface": "NiCl₂(10-14). The reacting atom is one of the top Ni atoms, chosen for its low coordination. It starts with 5 Cl as neighbours, of which no Cl is terminal.", "notation": "Each energy is that of its equation's right side less the left, so it's negative where energy is released. What isn't in square brackets is a gas.", "series": [{"series": "On chlorides, heavier halides and chlorinated surfaces, a metal atom takes 2 CH₃CN", "what_changes": "the surface", "here": "NiCl₂(10-14)"}, {"series": "On the (10-14) face of a dichloride of the CdCl₂ type, a metal atom takes 2 CH₃CN", "what_changes": "the compound", "here": "NiCl₂"}, {"series": "On NiCl₂(10-14), one Ni atom takes 2 of a neutral base", "what_changes": "the ligand", "here": "CH₃CN"}, {"series": "On NiCl₂(10-14), one Ni atom takes one CH₃CN after another", "what_changes": "their number", "here": 2}], "method": {"slab": "The slab was cut from the crystal, at r²SCAN+rVV10's lattice, as a stoichiometric and nonpolar one whose ending the learned potential PET-MAD chose. Both its sides were relaxed in r²SCAN+rVV10 before its lowest atoms were held. Its ions start in high spin, all parallel. The searches for lower electronic states keep that order, and no Hubbard U is used. For this record DFT relaxed all but the 18 held atoms of the slab's 72 (Ni₂₄Cl₄₈), in a periodic cell of 12.48 by 12.48 Å at 112° (1.44 nm²) that is 27.5 Å high.", "dft": "Plane-wave PAW DFT in our DFT code, with a cutoff of 570 eV (around which the plane waves fade out), the Γ point alone, Gaussian smearing of 0.02 eV and a dipole correction. Each gas is one molecule in a box, at the same cutoff. Structures were converged on r²SCAN+rVV10's own forces, to 0.03 eV/Å unless a doubt says otherwise, by our optimiser, in which a learned potential only chooses the next point. Each energy is then a single point with a search for lower electronic states, magnetic ones included. The values in HSE06-D3(BJ), rev-vdW-DF2, RPBE and ωB97M-V are such single points on r²SCAN+rVV10's structures, and not those methods' own minima or saddles. RPBE has no dispersion term, so can put a state that dispersion binds, as it does a large adsorbed molecule, far too high. The values on a finer k-mesh are single points on the same structures.", "search": "Each changed surface was searched with the potential PET-MAD-S 1.6, learned from r²SCAN without spin, with D3(BJ) added, in 144 to 480 relaxations from random starts, short hot dynamics, ligands placed anew and hops of anions. That potential was shown Mg in place of Ni, and Zn for the reacting atom. The lowest forms were then annealed and ranked again by a second learned potential, for further starts. Only forms in which every ligand is whole and bonded to the reacting atom, and no other metal atom has moved by over 1.6 Å, were counted. Those counts include a deeper search, from new starts and with more moves of anions, for the surface with 2 CH₃CN on its Ni atom and the surface without its Ni atom and 2 Cl. The vacancy was also searched without the limit on moves, which gained 0.1 eV at most. More starts were then made from these states' forms and their relatives' (with other ligands, or more or fewer, on this slab or a like one), and most were first relaxed and ranked with a second learned potential. Such a start led DFT to the given form of [the surface with 2 CH₃CN on its Ni atom]. This record's counts and times leave out that ranking, and the starts that weren't kept. Molecules' shapes and spins were searched with the learned potential OrbMol-v2. DFT relaxed the lowest one or few of each, and its own lowest is given. A lower form may exist.", "crystal": "The bulk crystal is NiCl₂ in the space group R-3m, relaxed in r²SCAN+rVV10, with a 7×7×7 mesh of k-points. It starts as a ferromagnet, and its largest moment in μB ends at 1.7 in HSE06-D3(BJ), 1.5 in RPBE, 1.4 in rev-vdW-DF2, 1.6 in r²SCAN+rVV10 and 1.7 in ωB97M-V."}, "known_errors": ["This sort of step hasn't been checked against measurements on surfaces.", "A search with twice the effort and another seed led DFT to a form of one of the changed surfaces over 0.1 eV lower in 11 of 46 repeated cases (by up to 1.33 eV). Those repeats were made without any deeper search. On halides, slabs with 1.5 to 2.1 times the atoms changed 12 cases' energies by 0.076 eV on average (2.1% of their mean size), and by at most 0.22. VASP, on the same structures and where it found the same total moments, changed 26 cases' energies by 0.035 eV on average (1.3% of their mean size), and by at most 0.18. A finer k-mesh changed 24 cases' energies by 0.007 eV on average (0.2% of their mean size), and by at most 0.08.", "With two or more ligands on the atom, one search alone can miss a far lower form. ", "Molecules and crystals passed our check of the changes between like cases, against measured or tabulated enthalpies, which include the vibrations that these energies lack. r²SCAN+rVV10's mean errors, with their shares of the enthalpies' mean size, were 0.17 eV (5%) for 19 sublimations of halides, 0.10 eV (9%) for 13 gaseous dimers and adducts, 0.31 eV (33%) for 9 gas reactions that each exchange two to four F for Cl (half of it from InF₃ alone) and 0.33 eV (35%) for 4 reactions that form gaseous acetylacetonates. In the first two groups its values mostly lie above the enthalpies. On r²SCAN+rVV10's structures the four shares were 4, 8, 50 and 52% in HSE06-D3(BJ); 11, 10, 39 and 46% in rev-vdW-DF2; 43, 42, 41 and 53% in RPBE; 4, 5, 35 and 24% in ωB97M-V.", "Energies are electronic ones, extrapolated to no smearing, with no zero-point, thermal or entropy terms and no spin–orbit coupling. They hold for this slab and coverage, and the slab's size wasn't varied for this case.", "These are differences between minima. No barrier was calculated, nor any decomposition of the ligands, and each gas is the one written molecule, though some would condense or form larger ones."], "values": [{"quantity": "energy to take up the last ligand", "definition": "[the surface with 1 CH₃CN on its Ni atom] + CH₃CN → [the surface with 2 CH₃CN on its Ni atom]", "eV": {"r²SCAN+rVV10": -0.6, "HSE06-D3(BJ)": -0.52, "rev-vdW-DF2": -0.44, "RPBE": 0.3, "ωB97M-V": -0.6, "r²SCAN+rVV10 on a finer k-mesh": -0.59}, "agreement": "The 4 methods with dispersion agree on the sign, and span 0.16 eV, or 27% of r²SCAN+rVV10's value. RPBE, without dispersion, has the opposite sign to r²SCAN+rVV10."}, {"quantity": "energy for the atom to leave with its ligands", "definition": "[the surface with 2 CH₃CN on its Ni atom] → [the surface without its Ni atom and 2 Cl] + NiCl₂(CH₃CN)₂", "eV": {"r²SCAN+rVV10": 3.14, "HSE06-D3(BJ)": 2.98, "rev-vdW-DF2": 2.66, "RPBE": 0.56, "ωB97M-V": 3.32, "r²SCAN+rVV10 on a finer k-mesh": 3.15}, "agreement": "The 4 methods with dispersion agree on the sign, and span 0.66 eV, or 21% of r²SCAN+rVV10's value. RPBE, without dispersion, has the same sign as r²SCAN+rVV10."}, {"quantity": "energy for the atom to leave as its plain halide", "definition": "[the starting surface] → [the surface without its Ni atom and 2 Cl] + NiCl₂", "eV": {"r²SCAN+rVV10": 3.42, "HSE06-D3(BJ)": 3.31, "rev-vdW-DF2": 2.75, "RPBE": 1.39, "ωB97M-V": 3.47, "r²SCAN+rVV10 on a finer k-mesh": 3.42}, "agreement": "The 4 methods with dispersion agree on the sign, and span 0.72 eV, or 21% of r²SCAN+rVV10's value. RPBE, without dispersion, has the same sign as r²SCAN+rVV10."}, {"quantity": "energy of the whole removal from this site", "definition": "[the starting surface] + 2 CH₃CN → [the surface without its Ni atom and 2 Cl] + NiCl₂(CH₃CN)₂", "eV": {"r²SCAN+rVV10": 1.64, "HSE06-D3(BJ)": 1.66, "rev-vdW-DF2": 1.43, "RPBE": 0.5, "ωB97M-V": 1.89, "r²SCAN+rVV10 on a finer k-mesh": 1.64}, "agreement": "The 4 methods with dispersion agree on the sign, and span 0.46 eV, or 28% of r²SCAN+rVV10's value. RPBE, without dispersion, has the same sign as r²SCAN+rVV10."}, {"quantity": "energy of the whole removal from the bulk crystal", "definition": "[one Ni atom's share of the bulk crystal] + 2 CH₃CN → NiCl₂(CH₃CN)₂", "eV": {"r²SCAN+rVV10": 0.83, "HSE06-D3(BJ)": 0.92, "rev-vdW-DF2": 0.71, "RPBE": 0.0, "ωB97M-V": 1.05}, "agreement": "The 4 methods with dispersion agree on the sign, and span 0.34 eV, or 41% of r²SCAN+rVV10's value."}], "notes": ["With 2 CH₃CN, 1 of the surface's own Cl has gone to a new site, and that state's energy includes this, on which the methods can differ much.", "For NiCl₂(CH₃CN)₂, a form whose total moment is 2 μB smaller lies only 0.13 eV higher in r²SCAN+rVV10. The other methods didn't calculate it."], "states": {"about": "All of these are r²SCAN+rVV10's, unless a key names another method. An atom's number is its place in the cell, and a bonded neighbour is any atom within about 1.3 times the sum of the covalent radii. Atoms' moments are Hirshfeld's. A slab's gap and edges are those of the whole thin slab at its k-points, surface states and underside included, so they aren't the material's own. Where a molecule has no bound empty level, its LUMO is a state of its box. The dipole is the whole cell's, and is positive where its positive end is on top. Numbers differ from state to state. Positions are those of the reacting atom, its ligands and their bonded neighbours, or of the atoms around a vacancy, with the vacuum along +z.", "each": [{"state": "the starting surface", "formula": "Ni₂₄Cl₄₈", "bonded_neighbours_Å": {"Ni23": "Cl61 2.30, Cl66 2.30, Cl48 2.32, Cl58 2.41, Cl57 2.41"}, "bonds_that_tie_it_to_the_surface_Å": {"Ni23": [2.3, 2.3, 2.32, 2.41, 2.41]}, "bader_charges_e": {"Ni23": 1.11}, "moments_muB": {"cell": 48.0, "Ni23": 1.62, "sizes on the other Ni": "1.59 to 1.62"}, "gap_eV": {"r²SCAN+rVV10": 1.77, "HSE06-D3(BJ)": 3.66}, "band_edges_from_the_vacuum_eV": {"r²SCAN+rVV10": {"highest_filled": -6.74, "lowest_empty": -4.97}, "HSE06-D3(BJ)": {"highest_filled": -7.54, "lowest_empty": -3.88}}, "dipole_e_Å": 0.0, "positions_Å": "Ni23 9.66 1.98 13.49; Cl48 9.74 2.10 11.17; Cl57 9.17 4.34 13.56; Cl58 12.03 2.41 13.56; Cl61 10.26 -0.20 13.86; Cl66 7.41 1.73 13.87"}, {"state": "the surface with 1 CH₃CN on its Ni atom", "formula": "Ni₂₄C₂H₃NCl₄₈", "other_starts_relaxed_by_dft_lie_higher_by_eV": [0.0, 0.0, 0.04], "bonded_neighbours_Å": {"Ni23": "N73 1.98, Cl66 2.36, Cl61 2.36, Cl48 2.44, Cl57 2.45, Cl58 2.45"}, "bonds_that_tie_it_to_the_surface_Å": {"Ni23": [2.36, 2.36, 2.44, 2.45, 2.45]}, "ligands'_bonds_to_metal_atoms_Å": ["CH₃CN: N73–Ni23 1.98"], "rise_from_its_starting_place_Å": 0.24, "bader_charges_e": {"Ni23": 1.18, "N73": -1.32, "sum over the ligands": 0.06}, "moments_muB": {"cell": 48.0, "Ni23": 1.6, "sizes on the other Ni": "1.59 to 1.62"}, "gap_eV": {"r²SCAN+rVV10": 1.69, "HSE06-D3(BJ)": 3.56}, "dipole_e_Å": 1.19}, {"state": "the surface with 2 CH₃CN on its Ni atom", "formula": "Ni₂₄C₄H₆N₂Cl₄₈", "other_starts_relaxed_by_dft_lie_higher_by_eV": [0.7, 0.7, 0.71], "bonded_neighbours_Å": {"Ni23": "N73 2.00, N79 2.02, Cl61 2.36, Cl58 2.43, Cl48 2.43, Cl57 2.46"}, "bonds_that_tie_it_to_the_surface_Å": {"Ni23": [2.36, 2.43, 2.43, 2.46]}, "ligands'_bonds_to_metal_atoms_Å": ["CH₃CN: N73–Ni23 2.00", "CH₃CN: N79–Ni23 2.02"], "rise_from_its_starting_place_Å": 0.25, "bader_charges_e": {"Ni23": 1.23, "N73": -1.36, "N79": -1.38, "sum over the ligands": 0.12}, "moments_muB": {"cell": 48.0, "Ni23": 1.62, "sizes on the other Ni": "1.59 to 1.62"}, "gap_eV": {"r²SCAN+rVV10": 1.62, "HSE06-D3(BJ)": 3.5}, "band_edges_from_the_vacuum_eV": {"r²SCAN+rVV10": {"highest_filled": -5.72, "lowest_empty": -4.1}, "HSE06-D3(BJ)": {"highest_filled": -6.54, "lowest_empty": -3.04}}, "dipole_e_Å": 0.82, "positions_Å": "Ni23 9.76 2.02 13.74; Cl48 9.75 2.10 11.30; Cl57 9.24 4.43 13.58; Cl58 12.15 2.40 13.55; Cl61 10.33 -0.26 13.83; N73 9.92 2.34 15.70; C74 9.86 2.94 16.68; C75 9.80 3.72 17.89; H76 9.61 4.76 17.61; H77 8.98 3.37 18.51; H78 10.75 3.64 18.43; N79 7.78 1.64 13.96; C80 6.85 1.40 14.60; C81 5.73 1.14 15.46; H82 5.66 1.99 16.14; H83 4.82 1.07 14.87; H84 5.90 0.21 16.00"}, {"state": "CH₃CN", "formula": "C₂H₃N", "bader_charges_e": {"N1": -1.26}}, {"state": "the surface without its Ni atom and 2 Cl", "formula": "Ni₂₃Cl₄₆", "other_starts_relaxed_by_dft_lie_higher_by_eV": [0.0, 1.11], "bonded_neighbours_Å": {"Cl47": "Ni19 2.32, Ni16 2.32", "Cl57": "Ni23 2.20, Ni19 2.41", "Cl56": "Ni22 2.20, Ni16 2.41", "Ni23": "Cl57 2.20, Cl59 2.24, Cl60 2.29, Cl58 2.30", "Ni22": "Cl56 2.20, Cl63 2.24, Cl54 2.29, Cl45 2.29", "Cl59": "Ni23 2.24, Ni17 2.34", "Ni21": "Cl52 2.36, Cl53 2.37, Cl55 2.38, Cl58 2.40, Cl33 2.40, Cl60 2.44", "Ni17": "Cl61 2.29, Cl33 2.32, Cl59 2.34, Cl48 2.39, Cl60 2.41"}, "moments_muB": {"cell": 46.0, "sizes on the other Ni": "1.59 to 1.64"}, "gap_eV": {"r²SCAN+rVV10": 1.41, "HSE06-D3(BJ)": 3.27}, "dipole_e_Å": 0.2, "positions_Å": "Ni17 15.47 -1.84 13.50; Ni21 15.00 0.59 11.11; Ni22 6.77 4.25 13.47; Ni23 12.85 0.17 13.47; Cl47 9.73 2.09 11.12; Cl56 8.97 4.28 13.61; Cl57 12.05 2.21 13.61; Cl59 13.18 -2.00 13.97"}, {"state": "NiCl₂(CH₃CN)₂", "formula": "NiC₄H₆N₂Cl₂", "other_starts_relaxed_by_dft_lie_higher_by_eV": [0.13], "bonded_neighbours_Å": {"Ni1": "N4 1.94, N10 1.94, Cl3 2.18, Cl2 2.18"}, "bader_charges_e": {"Ni1": 1.21, "Cl2": -0.66, "Cl3": -0.66, "N4": -1.33, "N10": -1.33}, "moments_muB": {"molecule": 2.0, "Ni1": 1.65, "Cl2": 0.12, "Cl3": 0.12}, "homo_lumo_gap_eV": {"r²SCAN+rVV10": 1.94, "HSE06-D3(BJ)": 3.96}, "positions_Å": "Ni1 7.32 10.29 9.23; Cl2 6.61 9.17 7.50; Cl3 6.48 11.62 10.75; N4 8.26 8.95 10.27; C5 8.65 8.09 10.92; C6 9.13 7.00 11.74; H7 8.63 7.02 12.70; H8 8.92 6.05 11.24; H9 10.20 7.10 11.89; N10 8.81 11.32 8.52; C11 9.56 12.03 8.02; C12 10.49 12.92 7.38; H13 10.31 13.94 7.72; H14 11.51 12.64 7.64; H15 10.37 12.88 6.30"}, {"state": "NiCl₂", "formula": "NiCl₂", "bonded_neighbours_Å": {"Ni1": "Cl3 2.04, Cl2 2.04"}, "bader_charges_e": {"Ni1": 0.99, "Cl3": -0.49}, "moments_muB": {"molecule": 2.0, "Ni1": 1.55, "Cl2": 0.22, "Cl3": 0.22}}]}, "run_times": ["r²SCAN+rVV10 relaxation in our DFT code, with the learned potential PET-MAD choosing the steps, 15 runs (69 to 84 atoms): 149 to 1,456 s each on 16 vCPUs (AMD EPYC, Intel Xeon, Intel Xeon 6975P-C).", "r²SCAN+rVV10 single point in our DFT code, with a search for lower electronic states, 20 runs (69 to 84 atoms): 85 to 736 s each on 16 vCPUs (AMD EPYC, AMD EPYC 9755, Intel Xeon, Intel Xeon 6975P-C).", "search for low forms with the learned potential PET-MAD and D3(BJ), 5 runs (69 to 84 atoms): 716 to 988 s each on 16 vCPUs (AMD EPYC, Intel Xeon).", "search for low forms with the learned potential PET-MAD and D3(BJ), 3 runs (69 to 72 atoms): 618 to 865 s each on 32 vCPUs (AMD EPYC, Intel Xeon).", "rev-vdW-DF2 single point in our DFT code, with a search for lower electronic states, 5 runs (69 to 84 atoms): 80 to 258 s each on 16 vCPUs (AMD EPYC, AMD EPYC 9755, Intel Xeon).", "RPBE single point in our DFT code, with a search for lower electronic states, 5 runs (69 to 84 atoms): 42 to 142 s each on 16 vCPUs (AMD EPYC, AMD EPYC 9755).", "HSE06-D3(BJ) single point in our DFT code, with a search for lower electronic states, 3 runs (69 to 72 atoms): 21 to 25 s each on one H200.", "ωB97M-V single point in our DFT code, with a search for lower electronic states, 3 runs (69 to 72 atoms): 49 to 63 s each on one H200.", "anneals by molecular dynamics, and relaxations with a learned potential, and not DFT, 4 runs (69 to 84 atoms): 54 to 121 s each on one shared H100.", "HSE06-D3(BJ) single point in our DFT code, with a search for lower electronic states (78 atoms): 675 s on 16 vCPUs (Intel Xeon).", "ωB97M-V single point in our DFT code, with a search for lower electronic states (78 atoms): 5,343 s on 16 vCPUs (Intel Xeon).", "HSE06-D3(BJ) single point in our DFT code, with a search for lower electronic states (84 atoms): 27 s on one H100.", "ωB97M-V single point in our DFT code, with a search for lower electronic states (84 atoms): 52 s on one H100.", "search for a molecule's low forms with the learned potential OrbMol-v2, 3 runs (3 to 15 atoms): 13 to 37 s each on 8 vCPUs (AMD EPYC, Intel Xeon).", "r²SCAN+rVV10 relaxation of a molecule in our DFT code, with the learned potential OrbMol-v2 choosing the steps, 4 runs (3 to 15 atoms): 18 to 289 s each on 16 vCPUs (AMD EPYC, Intel Xeon).", "r²SCAN+rVV10 single point of a molecule in our DFT code, with a search for lower electronic states, 4 runs (3 to 6 atoms): 62 to 171 s each on 8 vCPUs (AMD EPYC, Intel Xeon).", "rev-vdW-DF2 single point of a molecule in our DFT code, with a search for lower electronic states, 2 runs (3 to 6 atoms): 24 to 54 s each on 8 vCPUs (AMD EPYC).", "RPBE single point of a molecule in our DFT code, with a search for lower electronic states, 2 runs (3 to 6 atoms): 12 to 25 s each on 8 vCPUs (AMD EPYC).", "HSE06-D3(BJ) single point of a molecule in our DFT code, with a search for lower electronic states (6 atoms): 26 s on 8 vCPUs (AMD EPYC).", "a run of our DFT code that needed more memory (6 atoms): 226 s on 8 vCPUs (Intel Xeon).", "ωB97M-V single point of a molecule in our DFT code, with a search for lower electronic states (6 atoms): 77 s on 16 vCPUs (AMD EPYC).", "r²SCAN+rVV10 single point of a molecule in our DFT code, with a search for lower electronic states, 3 runs (15 atoms): 90 to 304 s each on 16 vCPUs (AMD EPYC, Intel Xeon).", "rev-vdW-DF2 single point of a molecule in our DFT code, with a search for lower electronic states (15 atoms): 128 s on 16 vCPUs (Intel Xeon).", "RPBE single point of a molecule in our DFT code, with a search for lower electronic states (15 atoms): 99 s on 16 vCPUs (Intel Xeon).", "HSE06-D3(BJ) single point of a molecule in our DFT code, with a search for lower electronic states (15 atoms): 164 s on 16 vCPUs (Intel Xeon).", "a run of our DFT code that needed more memory (15 atoms): 159 s on 16 vCPUs (AMD EPYC).", "ωB97M-V single point of a molecule in our DFT code, with a search for lower electronic states (15 atoms): 482 s on 32 vCPUs (AMD EPYC 9755).", "HSE06-D3(BJ) single point of a molecule in our DFT code, with a search for lower electronic states (3 atoms): 13 s on one H200.", "ωB97M-V single point of a molecule in our DFT code, with a search for lower electronic states (3 atoms): 22 s on one H200.", "r²SCAN+rVV10 single point of the bulk crystal in our DFT code, with a search for lower electronic states (3 atoms): 4 s on 16 vCPUs (AMD EPYC).", "rev-vdW-DF2 single point of the bulk crystal in our DFT code, with a search for lower electronic states (3 atoms): 5 s on 16 vCPUs (AMD EPYC).", "RPBE single point of the bulk crystal in our DFT code, with a search for lower electronic states (3 atoms): 4 s on 16 vCPUs (AMD EPYC).", "HSE06-D3(BJ) single point of the bulk crystal in our DFT code, with a search for lower electronic states (3 atoms): 46 s on 16 vCPUs (AMD EPYC).", "ωB97M-V single point of the bulk crystal in our DFT code, with a search for lower electronic states (3 atoms): 14 s on one H200."]}